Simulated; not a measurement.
{"formula": "C10H8AuCl2N3O3", "space_group": "C2/c", "property": "orbital make-up of the electronic states", "method": {"name": "r²SCAN+rVV10, with Löwdin's projections of the states", "program": "our DFT code", "known_error": "In our tests on 61 crystals, our DFT code and VASP agreed within 0.05 eV on a centre and 1 point on a share nine times in ten, but another choice of orbitals often changes a share by 10 to 60% of itself, and typically moves a centre by 0.1 eV, or by 0.3 for an early metal's d and 0.7 for a metal's p."}, "notes": ["Our DFT code projects the states on free atoms' orbitals, made orthogonal by Löwdin's method, and our own script averages over energy, so counts and shares are approximate.", "A shell's centre is the mean energy of the middle 80% of its filled states, over all its element's atoms, and its marks are the means around their 10% and 90% points. Its count includes its share of the bonds, so a formally empty shell has one too.", "What a shell has below the lowest energy that is counted, as in the 2s bands of N, O and F, is left out, so its count can be short.", "Energies are from the valence-band top, and states are counted down to −12 eV. A shell may have gaps between its marks, so its centre is a mean and needn't be a level. Weight in a distant band can pull a mark far out, and the centre too.", "The shares of the highest filled and the lowest empty state are means over any states that are degenerate with them. Those within 0.3 eV can differ, since a flatter band nearby can outweigh that state.", "The rest of the states lies in shells that aren't named, such as most elements' outer s, or in no orbital, as between the atoms. Most metals' empty p shells aren't projected on, so their neighbours' counts and shares take in part of that weight.", "These states are calculated without spin–orbit coupling, which would split Au 5d."], "caution": "The crystal's structure or ground state is in some doubt; see the notes after the results.", "values": {"filled_shells": {"Au 5d": {"electrons_per_atom": 8.9, "centre_eV": -4.81, "lower_mark_eV": -7.4, "upper_mark_eV": -2.3}, "C 2p": {"electrons_per_atom": 2.6, "centre_eV": -5.34, "lower_mark_eV": -9.4, "upper_mark_eV": -2.0}, "O 2p": {"electrons_per_atom": 4.5, "centre_eV": -2.89, "lower_mark_eV": -8.0, "upper_mark_eV": -0.2}, "N 2p": {"electrons_per_atom": 2.8, "centre_eV": -6.5, "lower_mark_eV": -9.8, "upper_mark_eV": -2.8}, "H 1s": {"electrons_per_atom": 0.6, "centre_eV": -6.21, "lower_mark_eV": -9.8, "upper_mark_eV": -3.9}, "Cl 3p": {"electrons_per_atom": 5.4, "centre_eV": -2.51, "lower_mark_eV": -5.2, "upper_mark_eV": -1.5}}, "shares_within_0.3_eV_of_the_valence_band_top_percent": {"O 2p": 98, "C 2p": 1, "the rest": 1}, "shares_within_0.3_eV_of_the_conduction_band_bottom_percent": {"Au 5d": 34, "Cl 3p": 32, "N 2p": 19, "C 2p": 4, "H 1s": 2, "the rest": 10}, "shares_of_the_highest_filled_state_percent": {"O 2p": 98, "C 2p": 1, "the rest": 1}, "shares_of_the_lowest_empty_state_percent": {"Au 5d": 34, "Cl 3p": 32, "N 2p": 18, "C 2p": 3, "H 1s": 2, "the rest": 9}}, "structure": {"cell": {"a": 6.747, "b": 13.879, "c": 12.63, "beta": 93.29}, "sites": [["Au", "4e", 0, 0.1701, 0.25], ["C", "8f", 0.0549, 0.0302, 0.8012], ["C", "8f", 0.1124, 0.1127, 0.8568], ["C", "8f", 0.203, 0.0675, 0.4353], ["C", "8f", 0.2155, 0.1033, 0.9545], ["C", "8f", 0.2382, 0.4875, 0.0054], ["O", "4e", 0, 0.5222, 0.25], ["O", "8f", 0.0928, 0.3421, 0.8233], ["N", "4e", 0, 0.6122, 0.25], ["N", "8f", 0.1006, 0.058, 0.3423], ["H", "8f", 0.0769, 0.1835, 0.8246], ["H", "8f", 0.1588, 0.4965, 0.9289], ["H", "8f", 0.2352, 0.1405, 0.461], ["H", "8f", 0.2395, 0.3337, -0.0003], ["Cl", "8f", 0.1211, 0.2878, 0.3615]], "relaxed_in": "r²SCAN+rVV10", "starting_structure": "a measured one from the Crystallography Open Database"}, "ground_state": {"method": "r²SCAN+rVV10", "program": "our DFT code", "energy_above_hull_meV_per_atom": 420, "magnetic_order": "none"}, "notes_on_the_results": {"notes": ["The remaining notes are on the crystal's structure and ground state.", "Its volume ends 6% smaller than in the measured structure from which it began. The calculation leaves out thermal and zero-point expansion.", "In our tests on crystals of molecules, so narrow a gap in r²SCAN+rVV10 was typically 25 to 40% narrower than HSE06's."]}, "run_times": {"this_property": ["Our DFT code, r²SCAN+rVV10 single point with density of states (54 atoms, 48 k-points, 405-point k-mesh for the density of states): 93 s on 16 vCPUs (AMD EPYC)."]}}